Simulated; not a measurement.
{"material": "amorphous Al₇₀La₃₀ oxide", "family": "amorphous high-κ oxides", "design": {"base": "Al", "second": "La", "second_percent": 30, "third": null, "third_percent": 0, "fourth": null, "fourth_percent": 0, "nitrogen": 0}, "nominal_atomic_percent": {"Al": 28.0, "La": 12.0, "O": 60.0}, "method": "One cell of this glass, which learned potentials quenched from the melt and DFT then relaxed. One cell's values scatter about the glass's. Springs kept the hot anions from pairing. So fast a quench leaves more disorder than a real glass has, and the composition may really crystallise or unmix. VASP then calculated the cells in r²SCAN+rVV10 at one k-point, without spin. A cell counts as relaxed if no force is over 0.15 eV/Å. A learned potential proposes how the ions follow a strain or a field, and directions in which it slides are pinned. That can leave one cell's modulus a fifth too high. The moduli are Voigt's averages, an upper bound. Neighbours are counted within 1.32 times the cation's usual distance to its three nearest anions, and their means are over the cations. The mean bond length averages each kind of bond's median. The formation energy is from the elements' crystals and molecules, whose runs had their own cutoff and k-meshes, with no correction. The electrons' responses are plain r²SCAN's. The spectrum is of independent electrons on a finer mesh, with the empty bands raised by HSE06's shift. Tauc's line is fitted where α is 30,000 to 200,000 per cm, and no gap is given where it ends well below the cells' lowest transitions. The index is at 633 nm, from ε∞ in a finite field, with that spectrum's dispersion.", "check_against_measurements": {"summary": "Against measurements on dense films and bulk glasses of oxides and oxynitrides, this method's mean error, and its root-mean-square error in a change, were: density 1% low and 5% (45 cases); Young's modulus 18% low and 21% (29 cases); index 1% high and 3% (34 cases); dielectric constant κ 3% low and 37% (76 cases); Tauc gap 13% low and 23% (31 cases, and 1 with no value). Over amorphous materials of all sorts, they were 1% high and 2% for 50 bond lengths, and 1% high and 13% for 53 coordination numbers. No formation energy or thermal conductivity was compared.", "properties": {"density": {"bar": "met", "least_change_taken_as_resolved": "12%"}, "Young's modulus": {"bar": "missed, with an error in a change of 21% (23% among films), against a bar of 11% and 64% for predicting no change", "least_change_taken_as_resolved": "26%"}, "refractive index": {"bar": "missed, with an error in a change of 4.1% among films, against a bar of 3.5% and 19% for predicting no change", "least_change_taken_as_resolved": "7%"}, "dielectric constant κ": {"bar": "missed, with an error in a change of 37% (45% among films), against a bar of 15% and 90% for predicting no change", "least_change_taken_as_resolved": "57%"}, "Tauc gap": {"bar": "missed, with an error in a change of 23%, against a bar of 9% and 39% for predicting no change", "least_change_taken_as_resolved": "26%"}, "mean bond length": {"bar": "missed, with an error in a change of 2.7% among films, against a bar of 2% and 22% for predicting no change", "least_change_taken_as_resolved": "4%"}, "mean coordination number": {"bar": "missed, with an error in a change of 13% (15% among films), against a bar of 10% and 69% for predicting no change", "least_change_taken_as_resolved": "17%"}}}, "known_limit": "In the comparison with measurements, five of nine films with much La or Zr had a calculated κ of 1.6 to 1.8 times the measured one, though two of LaLuO₃ had a third too little. So a rise in κ that comes from adding either may not be real.", "atoms_in_the_cell": {"Al": 28, "La": 12, "O": 60}, "density_g_per_cm3": 4.216, "youngs_modulus_gpa": 112.562, "mean_coordination": 5.125, "mean_bond_length_angstrom": 2.075, "formation_energy_ev_per_atom": -3.408, "bulk_modulus_gpa": 98.866, "shear_modulus_gpa": 42.954, "failures": [], "structure_from_the_learned_potential": {"cubic_cell_side_angstrom": 11.012, "positions_angstrom": {"Al": [[3.395, 6.391, 4.418], [5.81, 1.461, 9.348], [10.151, 4.089, 10.768], [2.124, 8.903, 9.281], [5.089, 0.448, 1.562], [8.751, 5.137, 5.777], [3.267, 0.238, 7.495], [1.781, 1.741, 4.934], [9.307, 5.177, 2.677], [4.88, 2.234, 4.052], [4.85, 5.868, 1.883], [4.348, 4.864, 10.614], [4.892, 8.481, 6.033], [9.883, 8.499, 2.787], [6.451, 6.882, 3.631], [8.512, 0.028, 7.524], [5.726, 4.823, 5.477], [0.478, 4.642, 4.263], [5.9, 0.208, 6.669], [9.252, 5.913, 8.701], [1.553, 4.181, 9.498], [7.878, 10.563, 1.631], [6.433, 4.492, 8.643], [0.614, 9.93, 0.72], [10.687, 10.338, 5.182], [10.096, 8.853, 9.211], [5.024, 7.277, 8.792], [9.482, 0.802, 10.377]], "La": [[1.257, 6.46, 1.554], [2.627, 1.322, 10.547], [3.544, 3.584, 7.291], [1.425, 7.105, 6.771], [10.628, 2.572, 7.377], [2.418, 9.564, 3.794], [7.836, 1.891, 4.682], [10.687, 1.96, 2.454], [8.033, 8.222, 6.15], [4.358, 8.674, 0.772], [7.772, 7.028, 0.439], [7.318, 2.947, 1.096]], "O": [[4.01, 5.301, 5.816], [10.036, 4.373, 9.032], [5.58, 4.619, 0.872], [7.957, 0.59, 0.183], [5.65, 1.749, 2.54], [3.363, 7.875, 5.459], [1.213, 2.49, 9.099], [5.8, 7.345, 1.933], [5.923, 4.007, 7.06], [6.791, 0.567, 8.185], [0.975, 9.22, 5.624], [3.213, 3.687, 10.072], [9.586, 9.119, 4.416], [8.944, 9.397, 8.029], [3.313, 7.791, 8.675], [1.689, 5.858, 4.528], [9.894, 5.356, 4.491], [5.804, 7.89, 10.221], [3.569, 6.076, 0.654], [2.245, 1.292, 6.552], [5.029, 1.017, 10.883], [9.774, 0.5, 6.168], [8.739, 3.386, 2.955], [8.682, 0.657, 2.787], [6.002, 3.543, 4.338], [9.609, 7.273, 9.793], [3.032, 7.484, 2.863], [4.436, 10.158, 6.628], [0.764, 0.464, 4.199], [4.936, 5.473, 9.069], [0.478, 9.132, 2.288], [1.757, 4.99, 7.959], [7.768, 6.126, 2.776], [6.181, 10.128, 1.67], [9.39, 1.077, 8.677], [7.588, 5.672, 9.087], [3.161, 2.236, 4.048], [0.768, 4.778, 10.923], [7.162, 5.908, 5.338], [8.75, 3.46, 6.221], [6.426, 3.072, 9.675], [7.404, 10.515, 6.096], [8.96, 4.873, 0.769], [5.813, 7.78, 7.321], [5.519, 1.298, 5.398], [1.851, 8.851, 0.009], [4.935, 5.785, 3.637], [9.458, 6.284, 6.988], [0.64, 8.491, 8.482], [6.036, 8.267, 4.678], [10.155, 6.831, 2.291], [3.539, 10.701, 1.863], [0.247, 4.355, 2.547], [2.56, 10.553, 8.92], [0.674, 3.105, 5.089], [10.347, 10.142, 10.466], [0.928, 0.616, 0.949], [9.89, 2.381, 0.156], [8.694, 9.017, 1.609], [4.355, 1.435, 8.254]]}}, "structure_relaxed_by_dft": {"cubic_cell_side_angstrom": 11.003, "positions_angstrom": {"Al": [[3.402, 6.388, 4.412], [5.805, 1.435, 9.354], [10.158, 4.082, 10.771], [2.123, 8.896, 9.273], [5.071, 0.444, 1.562], [8.755, 5.144, 5.772], [3.245, 0.233, 7.474], [1.783, 1.756, 4.921], [9.313, 5.177, 2.681], [4.872, 2.244, 4.033], [4.844, 5.856, 1.884], [4.359, 4.84, 10.599], [4.885, 8.487, 6.026], [9.871, 8.486, 2.79], [6.454, 6.883, 3.622], [8.492, 0.025, 7.525], [5.737, 4.829, 5.463], [0.482, 4.643, 4.249], [5.861, 0.24, 6.695], [9.256, 5.912, 8.703], [1.552, 4.177, 9.475], [7.86, 10.553, 1.63], [6.442, 4.478, 8.636], [0.612, 9.929, 0.729], [10.679, 10.332, 5.183], [10.091, 8.842, 9.205], [5.037, 7.267, 8.786], [9.473, 0.8, 10.372]], "La": [[1.26, 6.466, 1.532], [2.596, 1.318, 10.539], [3.569, 3.591, 7.28], [1.411, 7.097, 6.752], [10.616, 2.557, 7.375], [2.423, 9.558, 3.777], [7.81, 1.876, 4.701], [10.658, 1.961, 2.479], [8.013, 8.228, 6.144], [4.37, 8.669, 0.758], [7.771, 7.019, 0.45], [7.335, 2.944, 1.106]], "O": [[4.021, 5.302, 5.811], [10.043, 4.37, 9.032], [5.589, 4.61, 0.874], [7.937, 0.577, 0.173], [5.649, 1.751, 2.525], [3.364, 7.863, 5.453], [1.18, 2.483, 9.121], [5.799, 7.331, 1.928], [5.937, 4.01, 7.047], [6.797, 0.547, 8.205], [0.978, 9.222, 5.632], [3.217, 3.674, 10.029], [9.579, 9.107, 4.421], [8.945, 9.384, 8.013], [3.333, 7.792, 8.703], [1.7, 5.848, 4.504], [9.902, 5.367, 4.491], [5.826, 7.883, 10.212], [3.569, 6.051, 0.646], [2.246, 1.324, 6.544], [4.991, 0.961, 10.86], [9.754, 0.496, 6.163], [8.729, 3.397, 2.977], [8.655, 0.672, 2.778], [6.002, 3.537, 4.337], [9.615, 7.265, 9.803], [3.05, 7.47, 2.849], [4.414, 10.149, 6.614], [0.762, 0.469, 4.205], [4.947, 5.467, 9.059], [0.469, 9.124, 2.289], [1.746, 4.968, 7.918], [7.78, 6.136, 2.781], [6.166, 10.117, 1.674], [9.374, 1.078, 8.673], [7.594, 5.659, 9.089], [3.15, 2.261, 4.01], [0.785, 4.776, 10.912], [7.17, 5.916, 5.333], [8.75, 3.465, 6.215], [6.393, 3.059, 9.673], [7.369, 10.53, 6.1], [8.958, 4.866, 0.776], [5.809, 7.777, 7.308], [5.479, 1.293, 5.384], [1.858, 8.867, 0.015], [4.945, 5.782, 3.642], [9.463, 6.291, 6.987], [0.642, 8.46, 8.484], [6.027, 8.266, 4.671], [10.157, 6.825, 2.288], [3.524, 10.691, 1.879], [0.228, 4.351, 2.533], [2.528, 10.554, 8.9], [0.662, 3.104, 5.072], [10.337, 10.133, 10.461], [0.909, 0.627, 0.963], [9.862, 2.379, 0.174], [8.684, 9.011, 1.614], [4.389, 1.396, 8.204]]}}, "run_times": ["melt and quench on the learned potential PET-MAD-S 1.6 (with VASP's single points, to correct its pressure), 6 runs (100 atoms): 3,634 to 8,168 s each on 4 vCPUs (AMD EPYC, Intel Xeon).", "r²SCAN+rVV10 relaxation in VASP, 6 runs (100 atoms): 486 to 1,492 s each on 16 vCPUs (AMD EPYC).", "r²SCAN response to a field in VASP, 4 runs (100 atoms): 1,799 to 2,536 s each on 16 vCPUs (AMD EPYC).", "r²SCAN+rVV10 force constants in VASP, 4 runs (100 atoms): 505 to 909 s each on 16 vCPUs (AMD EPYC).", "r²SCAN+rVV10 elastic constants in VASP, 5 runs (100 atoms): 1,264 to 2,963 s each on 16 vCPUs (AMD EPYC, Intel Xeon).", "HSE06 levels in VASP, 4 runs (100 atoms): 144 to 314 s each on 16 vCPUs (AMD EPYC, Intel Xeon).", "r²SCAN optical spectrum in VASP, 4 runs (100 atoms): 649 to 874 s each on 16 vCPUs (AMD EPYC, Intel Xeon).", "r²SCAN+rVV10 elastic constants in VASP, with no result: 1,528 s on 16 vCPUs (AMD EPYC)."]}